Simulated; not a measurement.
{"material": "amorphous Ba₀.₅Ta₀.₅O₁.₂₇N₀.₃₂ on 4H-SiC", "family": "amorphous insulators on GaN and silicon carbide", "design": {"channel": "4H-SiC", "host": "Ba", "guest": "Ta", "share": 0.5, "nitrogen": 0.2}, "what": "one periodic stack of amorphous Ba₀.₅Ta₀.₅O₁.₂₇N₀.₃₂ and 4H-SiC(0001), with two interfaces", "formula": "Ba17Ta17C120H24N13O52Si120", "method": "Quenched from the melt with the learned potential PET-MAD, and partly relaxed in r²SCAN with the channel's inner planes held. The barriers use this stack's line-up, HSE06 edges for the channel, and dielectric-dependent PBE0 edges for the vibrating glass. The channel is two mirrored halves, whose backs are capped with hydrogen and face each other across a gap.", "check_against_measurements": {"summary": "Barriers for holes were compared with 18 photoemission values from three groups, mostly of simple oxides on GaN. A change of insulator within one group's values was 0.63 eV off, against 1.03 eV for predicting no change, but among the metal oxides alone it was hardly better than predicting no change. Barriers for electrons failed the same check (1.6 eV off, no better than no change), and oxynitrides, the interface's own dipole and the other properties are unchecked.", "properties": {"barrier for holes": {"bar": "missed, with an error in a change of 0.63 eV, where 0.5 was allowed and predicting no change gives 1.03", "least_change_taken_as_resolved": "0.65 eV"}}, "failed": {"barrier for electrons": "an error in a change of 1.63 eV, against a bar of 0.50 and 1.60 for predicting no change"}}, "known_limit": "Against 12 measured cases on GaN and SiC, ten of this method's conduction edges were within about 0.8 eV, as often high as low. MgO's was about 3 eV too low, and that of an oxide of Al and Ti 1.5 eV too high. So a change in the barrier for electrons between insulators was no better than predicting none.", "caveats": ["By our own rule, a cell is partly crystallised if its cations' strongest Bragg peak is over half a perfect crystal's. Glassy ones have 0.15 to 0.4 of it, and some lie between.", "The hybrid's gaps of these glasses can miss those of real films by about 2 eV either way. Silica's is 9.9 eV against a measured 8.9 (Afanas'ev and Stesmans, 2000), and MgO's barriers on GaN are 2.3 eV for holes and 0.1 for electrons, against a measured 1.2 and 2.8 (Supardan and colleagues, 2019)."], "quench_ps": 13.8, "partly_crystallised": false, "strongest_bragg_peak_of_the_cations": 0.312, "barriers_ev": {"electrons": 0.065, "holes": 1.876}, "r2scan_gap_at_one_k_point_ev": 1.966, "largest_force_left_ev_angstrom": 0.07, "structure_from_learned_potential": {"lattice_angstrom": [[9.228, 5.328, 0.0], [-9.228, 5.328, 0.0], [0.0, 0.0, 47.83]], "sites_fractional": [["Si", 0.9999, 0.5016, 0.5723], ["Si", 0.1663, 0.8356, 0.5749], ["Si", 0.0033, 0.9987, 0.574], ["Si", 0.1676, 0.3352, 0.5719], ["Si", 0.3292, 0.6679, 0.574], ["Si", 0.3352, 0.1669, 0.561], ["Si", 0.4931, 0.4936, 0.5739], ["Si", 0.6643, 0.8327, 0.577], ["Si", 0.5019, 0.0079, 0.5741], ["Si", 0.6728, 0.3341, 0.573], ["Si", 0.8334, 0.6678, 0.5757], ["Si", 0.8355, 0.1678, 0.573], ["C", 0.1653, 0.6695, 0.56], ["C", 0.332, 0.9983, 0.5588], ["C", 0.1675, 0.1685, 0.559], ["C", 0.3326, 0.5016, 0.5597], ["C", 0.4997, 0.8362, 0.5618], ["C", 0.5047, 0.3338, 0.5592], ["C", 0.6633, 0.6647, 0.5621], ["C", 0.834, 0.9981, 0.5614], ["C", 0.6692, 0.1682, 0.5594], ["C", 0.8337, 0.5024, 0.5599], ["C", 0.9999, 0.8327, 0.5605], ["C", 0.0018, 0.3346, 0.5593], ["Si", 0.166, 0.6671, 0.5207], ["Si", 0.3328, 0.9977, 0.5192], ["Si", 0.165, 0.1667, 0.519], ["Si", 0.3334, 0.5014, 0.5205], ["Si", 0.5007, 0.8338, 0.5216], ["Si", 0.5028, 0.3351, 0.5192], ["Si", 0.6661, 0.6672, 0.5217], ["Si", 0.8324, 0.9983, 0.5214], ["Si", 0.6676, 0.1667, 0.5204], ["Si", 0.8338, 0.5009, 0.5206], ["Si", 0.999, 0.8321, 0.5211], ["Si", 0.0003, 0.334, 0.5201], ["C", 0.1667, 0.5, 0.5073], ["C", 0.3333, 0.8333, 0.5073], ["C", 0.1667, 1.0, 0.5073], ["C", 0.3333, 0.3333, 0.5073], ["C", 0.5, 0.6667, 0.5073], ["C", 0.5, 0.1667, 0.5073], ["C", 0.6667, 0.5, 0.5073], ["C", 0.8333, 0.8333, 0.5073], ["C", 0.6667, 1.0, 0.5073], ["C", 0.8333, 0.3333, 0.5073], ["C", 0.0, 0.6667, 0.5073], ["C", 0.0, 0.1667, 0.5073], ["Si", 0.1667, 0.5, 0.4677], ["Si", 0.3333, 0.8333, 0.4677], ["Si", 0.1667, 1.0, 0.4677], ["Si", 0.3333, 0.3333, 0.4677], ["Si", 0.5, 0.6667, 0.4677], ["Si", 0.5, 0.1667, 0.4677], ["Si", 0.6667, 0.5, 0.4677], ["Si", 0.8333, 0.8333, 0.4677], ["Si", 0.6667, 1.0, 0.4677], ["Si", 0.8333, 0.3333, 0.4677], ["Si", 0.0, 0.6667, 0.4677], ["Si", 0.0, 0.1667, 0.4677], ["C", 0.1667, 0.6667, 0.4545], ["C", 0.3333, 0.0, 0.4545], ["C", 0.1667, 0.1667, 0.4545], ["C", 0.3333, 0.5, 0.4545], ["C", 0.5, 0.8333, 0.4545], ["C", 0.5, 0.3333, 0.4545], ["C", 0.6667, 0.6667, 0.4545], ["C", 0.8333, 0.0, 0.4545], ["C", 0.6667, 0.1667, 0.4545], ["C", 0.8333, 0.5, 0.4545], ["C", 0.0, 0.8333, 0.4545], ["C", 0.0, 0.3333, 0.4545], ["Si", 0.1667, 0.6667, 0.415], ["Si", 0.3333, 0.0, 0.415], ["Si", 0.1667, 0.1667, 0.415], ["Si", 0.3333, 0.5, 0.415], ["Si", 0.5, 0.8333, 0.415], ["Si", 0.5, 0.3333, 0.415], ["Si", 0.6667, 0.6667, 0.415], ["Si", 0.8333, 0.0, 0.415], ["Si", 0.6667, 0.1667, 0.415], ["Si", 0.8333, 0.5, 0.415], ["Si", 0.0, 0.8333, 0.415], ["Si", 0.0, 0.3333, 0.415], ["C", 1.0, 0.5, 0.402], ["C", 0.1667, 0.8333, 0.402], ["C", 0.0, 0.0, 0.402], ["C", 0.1667, 0.3333, 0.402], ["C", 0.3333, 0.6667, 0.402], ["C", 0.3333, 0.1667, 0.402], ["C", 0.5, 0.5, 0.402], ["C", 0.6667, 0.8333, 0.402], ["C", 0.5, 1.0, 0.402], ["C", 0.6667, 0.3333, 0.402], ["C", 0.8333, 0.6667, 0.402], ["C", 0.8333, 0.1667, 0.402], ["Si", 1.0, 0.5, 0.3624], ["Si", 0.1667, 0.8333, 0.3624], ["Si", 0.0, 0.0, 0.3624], ["Si", 0.1667, 0.3333, 0.3624], ["Si", 0.3333, 0.6667, 0.3624], ["Si", 0.3333, 0.1667, 0.3624], ["Si", 0.5, 0.5, 0.3624], ["Si", 0.6667, 0.8333, 0.3624], ["Si", 0.5, 1.0, 0.3624], ["Si", 0.6667, 0.3333, 0.3624], ["Si", 0.8333, 0.6667, 0.3624], ["Si", 0.8333, 0.1667, 0.3624], ["C", 0.1667, 0.6667, 0.3492], ["C", 0.3333, 0.0, 0.3492], ["C", 0.1667, 0.1667, 0.3492], ["C", 0.3333, 0.5, 0.3492], ["C", 0.5, 0.8333, 0.3492], ["C", 0.5, 0.3333, 0.3492], ["C", 0.6667, 0.6667, 0.3492], ["C", 0.8333, 0.0, 0.3492], ["C", 0.6667, 0.1667, 0.3492], ["C", 0.8333, 0.5, 0.3492], ["C", 0.0, 0.8333, 0.3492], ["C", 0.0, 0.3333, 0.3492], ["H", 0.1667, 0.6667, 0.3268], ["H", 0.3333, 0.0, 0.3268], ["H", 0.1667, 0.1667, 0.3268], ["H", 0.3333, 0.5, 0.3268], ["H", 0.5, 0.8333, 0.3268], ["H", 0.5, 0.3333, 0.3268], ["H", 0.6667, 0.6667, 0.3268], ["H", 0.8333, 0.0, 0.3268], ["H", 0.6667, 0.1667, 0.3268], ["H", 0.8333, 0.5, 0.3268], ["H", 0.0, 0.8333, 0.3268], ["H", 0.0, 0.3333, 0.3268], ["Si", 0.0053, 0.5044, 0.9969], ["Si", 0.1675, 0.8358, 0.9969], ["Si", 0.9941, 0.9992, 0.9993], ["Si", 0.1647, 0.3339, 0.9989], ["Si", 0.3375, 0.6698, 1.0], ["Si", 0.3293, 0.1706, 0.9986], ["Si", 0.4996, 0.5028, 0.9995], ["Si", 0.6674, 0.8366, 0.0129], ["Si", 0.4987, 0.0102, 0.9999], ["Si", 0.6684, 0.3396, 0.999], ["Si", 0.8363, 0.6694, 0.9993], ["Si", 0.8298, 0.1697, 0.0001], ["C", 0.1698, 0.6705, 0.0121], ["C", 0.3309, 0.0036, 0.0125], ["C", 0.1629, 0.1668, 0.0125], ["C", 0.3333, 0.5009, 0.0129], ["C", 0.5007, 0.8412, 0.0141], ["C", 0.4994, 0.3368, 0.0128], ["C", 0.6673, 0.6674, 0.0137], ["C", 0.8335, 0.0049, 0.0151], ["C", 0.6654, 0.1719, 0.0134], ["C", 0.8363, 0.5035, 0.0121], ["C", 0.0003, 0.835, 0.0123], ["C", 0.9995, 0.3352, 0.0124], ["Si", 0.1663, 0.6669, 0.0516], ["Si", 0.3325, 0.0008, 0.052], ["Si", 0.1665, 0.1666, 0.052], ["Si", 0.3322, 0.4989, 0.0523], ["Si", 0.4982, 0.8352, 0.0539], ["Si", 0.4993, 0.3333, 0.0522], ["Si", 0.667, 0.6647, 0.0538], ["Si", 0.8354, 0.0028, 0.0542], ["Si", 0.6663, 0.1684, 0.0525], ["Si", 0.8347, 0.5006, 0.0518], ["Si", 0.0011, 0.8334, 0.0519], ["Si", 0.0002, 0.3345, 0.0519], ["C", 0.1667, 0.5, 0.0657], ["C", 0.3333, 0.8333, 0.0657], ["C", 0.1667, 1.0, 0.0657], ["C", 0.3333, 0.3333, 0.0657], ["C", 0.5, 0.6667, 0.0657], ["C", 0.5, 0.1667, 0.0657], ["C", 0.6667, 0.5, 0.0657], ["C", 0.8333, 0.8333, 0.0657], ["C", 0.6667, 1.0, 0.0657], ["C", 0.8333, 0.3333, 0.0657], ["C", 0.0, 0.6667, 0.0657], ["C", 0.0, 0.1667, 0.0657], ["Si", 0.1667, 0.5, 0.1053], ["Si", 0.3333, 0.8333, 0.1053], ["Si", 0.1667, 1.0, 0.1053], ["Si", 0.3333, 0.3333, 0.1053], ["Si", 0.5, 0.6667, 0.1053], ["Si", 0.5, 0.1667, 0.1053], ["Si", 0.6667, 0.5, 0.1053], ["Si", 0.8333, 0.8333, 0.1053], ["Si", 0.6667, 1.0, 0.1053], ["Si", 0.8333, 0.3333, 0.1053], ["Si", 0.0, 0.6667, 0.1053], ["Si", 0.0, 0.1667, 0.1053], ["C", 0.1667, 0.6667, 0.1185], ["C", 0.3333, 0.0, 0.1185], ["C", 0.1667, 0.1667, 0.1185], ["C", 0.3333, 0.5, 0.1185], ["C", 0.5, 0.8333, 0.1185], ["C", 0.5, 0.3333, 0.1185], ["C", 0.6667, 0.6667, 0.1185], ["C", 0.8333, 0.0, 0.1185], ["C", 0.6667, 0.1667, 0.1185], ["C", 0.8333, 0.5, 0.1185], ["C", 0.0, 0.8333, 0.1185], ["C", 0.0, 0.3333, 0.1185], ["Si", 0.1667, 0.6667, 0.1579], ["Si", 0.3333, 0.0, 0.1579], ["Si", 0.1667, 0.1667, 0.1579], ["Si", 0.3333, 0.5, 0.1579], ["Si", 0.5, 0.8333, 0.1579], ["Si", 0.5, 0.3333, 0.1579], ["Si", 0.6667, 0.6667, 0.1579], ["Si", 0.8333, 0.0, 0.1579], ["Si", 0.6667, 0.1667, 0.1579], ["Si", 0.8333, 0.5, 0.1579], ["Si", 0.0, 0.8333, 0.1579], ["Si", 0.0, 0.3333, 0.1579], ["C", 1.0, 0.5, 0.171], ["C", 0.1667, 0.8333, 0.171], ["C", 0.0, 0.0, 0.171], ["C", 0.1667, 0.3333, 0.171], ["C", 0.3333, 0.6667, 0.171], ["C", 0.3333, 0.1667, 0.171], ["C", 0.5, 0.5, 0.171], ["C", 0.6667, 0.8333, 0.171], ["C", 0.5, 1.0, 0.171], ["C", 0.6667, 0.3333, 0.171], ["C", 0.8333, 0.6667, 0.171], ["C", 0.8333, 0.1667, 0.171], ["Si", 1.0, 0.5, 0.2106], ["Si", 0.1667, 0.8333, 0.2106], ["Si", 0.0, 0.0, 0.2106], ["Si", 0.1667, 0.3333, 0.2106], ["Si", 0.3333, 0.6667, 0.2106], ["Si", 0.3333, 0.1667, 0.2106], ["Si", 0.5, 0.5, 0.2106], ["Si", 0.6667, 0.8333, 0.2106], ["Si", 0.5, 1.0, 0.2106], ["Si", 0.6667, 0.3333, 0.2106], ["Si", 0.8333, 0.6667, 0.2106], ["Si", 0.8333, 0.1667, 0.2106], ["C", 0.1667, 0.6667, 0.2238], ["C", 0.3333, 0.0, 0.2238], ["C", 0.1667, 0.1667, 0.2238], ["C", 0.3333, 0.5, 0.2238], ["C", 0.5, 0.8333, 0.2238], ["C", 0.5, 0.3333, 0.2238], ["C", 0.6667, 0.6667, 0.2238], ["C", 0.8333, 0.0, 0.2238], ["C", 0.6667, 0.1667, 0.2238], ["C", 0.8333, 0.5, 0.2238], ["C", 0.0, 0.8333, 0.2238], ["C", 0.0, 0.3333, 0.2238], ["H", 0.1667, 0.6667, 0.2461], ["H", 0.3333, 0.0, 0.2461], ["H", 0.1667, 0.1667, 0.2461], ["H", 0.3333, 0.5, 0.2461], ["H", 0.5, 0.8333, 0.2461], ["H", 0.5, 0.3333, 0.2461], ["H", 0.6667, 0.6667, 0.2461], ["H", 0.8333, 0.0, 0.2461], ["H", 0.6667, 0.1667, 0.2461], ["H", 0.8333, 0.5, 0.2461], ["H", 0.0, 0.8333, 0.2461], ["H", 0.0, 0.3333, 0.2461], ["Ta", 0.367, 0.6633, 0.7711], ["O", 0.1694, 0.8393, 0.9634], ["Ba", 0.0547, 0.9385, 0.9261], ["N", 0.6796, 0.6932, 0.9152], ["O", 0.995, 0.4925, 0.6068], ["O", 0.4732, 0.6165, 0.8015], ["Ba", 0.7232, 0.9841, 0.7342], ["O", 0.0834, 0.0576, 0.8256], ["O", 0.772, 0.3179, 0.8697], ["N", 0.3583, 0.839, 0.7521], ["O", 0.6384, 0.4506, 0.758], ["O", 0.3213, 0.5321, 0.6598], ["O", 0.5224, 0.1418, 0.9043], ["O", 0.3048, 0.5023, 0.9146], ["O", 0.7619, 0.9111, 0.8238], ["Ba", 0.6192, 0.5855, 0.6437], ["O", 0.9117, 0.4675, 0.8145], ["O", 0.7363, 0.1598, 0.6595], ["O", 0.9186, 0.4635, 0.7578], ["O", 0.1504, 0.2122, 0.6731], ["Ta", 0.3416, 0.9057, 0.716], ["O", 0.517, 0.5173, 0.9655], ["O", 0.47, 0.5908, 0.7456], ["O", 0.9585, 0.9887, 0.9668], ["O", 0.4914, 0.0344, 0.6066], ["Ta", 0.0578, 0.4844, 0.789], ["O", 0.3505, 0.0713, 0.7925], ["Ba", 0.6612, 0.8733, 0.9544], ["O", 0.8522, 0.7163, 0.8338], ["N", 0.6522, 0.1678, 0.7713], ["Ba", 0.6495, 0.5079, 0.8096], ["N", 0.1834, 0.2108, 0.9076], ["Ta", 0.5582, 0.8058, 0.8221], ["O", 0.5802, 0.3041, 0.7165], ["O", 0.8159, 0.662, 0.9653], ["N", 0.5009, 0.3646, 0.919], ["Ta", 0.4733, 0.9981, 0.7843], ["Ta", 0.3009, 0.3404, 0.9335], ["Ta", 0.8294, 0.3242, 0.6306], ["O", 0.0691, 0.8762, 0.8689], ["N", 0.3321, 0.1814, 0.9623], ["Ta", 0.6487, 0.8088, 0.8874], ["O", 0.8378, 0.669, 0.6094], ["O", 0.5339, 0.0026, 0.7023], ["O", 0.6619, 0.8335, 0.6113], ["O", 0.4501, 0.1385, 0.6671], ["O", 0.5651, 0.8561, 0.7783], ["O", 0.1926, 0.5021, 0.7555], ["Ba", 0.9706, 0.5984, 0.8599], ["O", 0.0188, 0.4286, 0.6538], ["N", 0.8433, 0.1912, 0.6081], ["Ta", 0.7291, 0.3296, 0.7465], ["O", 0.1836, 0.8547, 0.6083], ["O", 0.2402, 0.7572, 0.6913], ["Ba", 0.8913, 0.0292, 0.6439], ["N", 0.509, 0.7076, 0.8575], ["Ta", 0.4973, 0.1889, 0.9447], ["Ba", 0.4666, 0.8735, 0.6436], ["O", 0.8497, 0.9565, 0.8764], ["Ba", 0.3129, 0.1596, 0.6265], ["Ta", 0.6312, 0.2273, 0.683], ["Ba", 0.2876, 0.7348, 0.9276], ["Ta", 0.6721, 0.541, 0.9367], ["Ba", 0.3147, 0.4231, 0.8656], ["O", 0.3127, 0.3053, 0.7232], ["Ba", 0.0276, 0.7141, 0.6476], ["O", 0.3801, 0.6927, 0.9677], ["N", 0.3047, 0.6511, 0.6094], ["Ba", 0.14, 0.4337, 0.7032], ["O", 0.8117, 0.1478, 0.967], ["O", 0.7808, 0.4968, 0.907], ["O", 0.5145, 0.3358, 0.8562], ["O", 0.2586, 0.0249, 0.7209], ["O", 0.1687, 0.3277, 0.6067], ["N", 0.5735, 0.8945, 0.909], ["Ta", 0.1956, 0.4841, 0.6305], ["O", 0.4972, 0.0242, 0.9651], ["Ta", 0.1348, 0.0886, 0.7018], ["Ta", 0.94, 0.9082, 0.8465], ["O", 0.0106, 0.0936, 0.7286], ["Ba", 0.9447, 0.3062, 0.9296], ["Ta", 0.6191, 0.3288, 0.8875], ["Ta", 0.5084, 0.4536, 0.7275], ["O", 0.0221, 0.9229, 0.6812], ["O", 0.7342, 0.4008, 0.6626], ["O", 0.7871, 0.2553, 0.7157], ["O", 0.0149, 0.5041, 0.9635], ["O", 0.1703, 0.3327, 0.9648], ["O", 0.6873, 0.3424, 0.6074], ["Ba", 0.3257, 0.0421, 0.8468], ["O", 0.5957, 0.562, 0.6975], ["N", 0.235, 0.6489, 0.8016], ["N", 0.6595, 0.34, 0.9629], ["Ba", 0.1751, 0.1804, 0.7752], ["O", 0.0358, 0.0181, 0.607], ["Ba", 0.8071, 0.1847, 0.8285], ["N", 0.51, 0.9647, 0.8228], ["O", 0.0536, 0.3159, 0.8008], ["O", 0.4632, 0.4466, 0.6064]]}, "structure_after_r2scan": {"lattice_angstrom": [[9.228, 5.328, 0.0], [-9.228, 5.328, 0.0], [0.0, 0.0, 47.83]], "sites_fractional": [["Si", 0.9972, 0.4976, 0.5725], ["Si", 0.1651, 0.8327, 0.5747], ["Si", 0.0018, 0.996, 0.5739], ["Si", 0.1665, 0.3318, 0.5711], ["Si", 0.3259, 0.6626, 0.5739], ["Si", 0.3344, 0.1647, 0.5621], ["Si", 0.4925, 0.4905, 0.5738], ["Si", 0.6611, 0.8281, 0.5765], ["Si", 0.5005, 0.0052, 0.5738], ["Si", 0.6715, 0.3313, 0.5726], ["Si", 0.8313, 0.665, 0.5756], ["Si", 0.8334, 0.1638, 0.5728], ["C", 0.163, 0.666, 0.5601], ["C", 0.3309, 0.9963, 0.5589], ["C", 0.1663, 0.1654, 0.5588], ["C", 0.3321, 0.4987, 0.5595], ["C", 0.4969, 0.8327, 0.5618], ["C", 0.5036, 0.3312, 0.559], ["C", 0.6621, 0.6619, 0.5619], ["C", 0.8321, 0.9949, 0.5614], ["C", 0.668, 0.1655, 0.5592], ["C", 0.8326, 0.5002, 0.56], ["C", 0.9983, 0.83, 0.5606], ["C", 0.0001, 0.3317, 0.5593], ["Si", 0.1653, 0.6665, 0.5208], ["Si", 0.3326, 0.9978, 0.5192], ["Si", 0.1652, 0.1661, 0.519], ["Si", 0.3335, 0.501, 0.5204], ["Si", 0.5, 0.8332, 0.5216], ["Si", 0.5023, 0.3343, 0.5192], ["Si", 0.6658, 0.6665, 0.5217], ["Si", 0.8321, 0.9977, 0.5213], ["Si", 0.6675, 0.1663, 0.5203], ["Si", 0.8338, 0.5006, 0.5207], ["Si", 0.9987, 0.8315, 0.5212], ["Si", 0.9999, 0.3336, 0.5202], ["C", 0.1667, 0.5, 0.5073], ["C", 0.3333, 0.8333, 0.5073], ["C", 0.1667, 1.0, 0.5073], ["C", 0.3333, 0.3333, 0.5073], ["C", 0.5, 0.6667, 0.5073], ["C", 0.5, 0.1667, 0.5073], ["C", 0.6667, 0.5, 0.5073], ["C", 0.8333, 0.8333, 0.5073], ["C", 0.6667, 1.0, 0.5073], ["C", 0.8333, 0.3333, 0.5073], ["C", 0.0, 0.6667, 0.5073], ["C", 0.0, 0.1667, 0.5073], ["Si", 0.1667, 0.5, 0.4677], ["Si", 0.3333, 0.8333, 0.4677], ["Si", 0.1667, 1.0, 0.4677], ["Si", 0.3333, 0.3333, 0.4677], ["Si", 0.5, 0.6667, 0.4677], ["Si", 0.5, 0.1667, 0.4677], ["Si", 0.6667, 0.5, 0.4677], ["Si", 0.8333, 0.8333, 0.4677], ["Si", 0.6667, 1.0, 0.4677], ["Si", 0.8333, 0.3333, 0.4677], ["Si", 0.0, 0.6667, 0.4677], ["Si", 0.0, 0.1667, 0.4677], ["C", 0.1667, 0.6667, 0.4545], ["C", 0.3333, 0.0, 0.4545], ["C", 0.1667, 0.1667, 0.4545], ["C", 0.3333, 0.5, 0.4545], ["C", 0.5, 0.8333, 0.4545], ["C", 0.5, 0.3333, 0.4545], ["C", 0.6667, 0.6667, 0.4545], ["C", 0.8333, 0.0, 0.4545], ["C", 0.6667, 0.1667, 0.4545], ["C", 0.8333, 0.5, 0.4545], ["C", 0.0, 0.8333, 0.4545], ["C", 0.0, 0.3333, 0.4545], ["Si", 0.1667, 0.6667, 0.415], ["Si", 0.3333, 0.0, 0.415], ["Si", 0.1667, 0.1667, 0.415], ["Si", 0.3333, 0.5, 0.415], ["Si", 0.5, 0.8333, 0.415], ["Si", 0.5, 0.3333, 0.415], ["Si", 0.6667, 0.6667, 0.415], ["Si", 0.8333, 0.0, 0.415], ["Si", 0.6667, 0.1667, 0.415], ["Si", 0.8333, 0.5, 0.415], ["Si", 0.0, 0.8333, 0.415], ["Si", 0.0, 0.3333, 0.415], ["C", 1.0, 0.5, 0.402], ["C", 0.1667, 0.8333, 0.402], ["C", 0.0, 0.0, 0.402], ["C", 0.1667, 0.3333, 0.402], ["C", 0.3333, 0.6667, 0.402], ["C", 0.3333, 0.1667, 0.402], ["C", 0.5, 0.5, 0.402], ["C", 0.6667, 0.8333, 0.402], ["C", 0.5, 1.0, 0.402], ["C", 0.6667, 0.3333, 0.402], ["C", 0.8333, 0.6667, 0.402], ["C", 0.8333, 0.1667, 0.402], ["Si", 1.0, 0.5, 0.3624], ["Si", 0.1667, 0.8333, 0.3624], ["Si", 0.0, 0.0, 0.3624], ["Si", 0.1667, 0.3333, 0.3624], ["Si", 0.3333, 0.6667, 0.3624], ["Si", 0.3333, 0.1667, 0.3624], ["Si", 0.5, 0.5, 0.3624], ["Si", 0.6667, 0.8333, 0.3624], ["Si", 0.5, 1.0, 0.3624], ["Si", 0.6667, 0.3333, 0.3624], ["Si", 0.8333, 0.6667, 0.3624], ["Si", 0.8333, 0.1667, 0.3624], ["C", 0.1667, 0.6667, 0.3492], ["C", 0.3333, 0.0, 0.3492], ["C", 0.1667, 0.1667, 0.3492], ["C", 0.3333, 0.5, 0.3492], ["C", 0.5, 0.8333, 0.3492], ["C", 0.5, 0.3333, 0.3492], ["C", 0.6667, 0.6667, 0.3492], ["C", 0.8333, 0.0, 0.3492], ["C", 0.6667, 0.1667, 0.3492], ["C", 0.8333, 0.5, 0.3492], ["C", 0.0, 0.8333, 0.3492], ["C", 0.0, 0.3333, 0.3492], ["H", 0.1667, 0.6667, 0.3268], ["H", 0.3333, 0.0, 0.3268], ["H", 0.1667, 0.1667, 0.3268], ["H", 0.3333, 0.5, 0.3268], ["H", 0.5, 0.8333, 0.3268], ["H", 0.5, 0.3333, 0.3268], ["H", 0.6667, 0.6667, 0.3268], ["H", 0.8333, 0.0, 0.3268], ["H", 0.6667, 0.1667, 0.3268], ["H", 0.8333, 0.5, 0.3268], ["H", 0.0, 0.8333, 0.3268], ["H", 0.0, 0.3333, 0.3268], ["Si", 0.0066, 0.5031, 0.9974], ["Si", 0.1681, 0.8342, 0.9975], ["Si", 0.9947, 0.9979, 0.999], ["Si", 0.1659, 0.3312, 0.9986], ["Si", 0.3383, 0.6687, 0.0], ["Si", 0.3315, 0.1691, 0.9992], ["Si", 0.4997, 0.5005, 0.9996], ["Si", 0.6688, 0.8354, 0.0111], ["Si", 0.4994, 0.0081, 0.0004], ["Si", 0.6691, 0.3375, 0.9998], ["Si", 0.8373, 0.6675, 0.9998], ["Si", 0.8302, 0.1678, 0.9999], ["C", 0.1706, 0.6693, 0.0122], ["C", 0.3316, 0.0018, 0.0126], ["C", 0.1639, 0.1652, 0.0124], ["C", 0.3333, 0.4992, 0.0125], ["C", 0.5017, 0.8395, 0.0139], ["C", 0.5006, 0.3358, 0.0131], ["C", 0.6679, 0.6662, 0.0135], ["C", 0.8342, 0.0036, 0.0148], ["C", 0.6664, 0.1702, 0.0136], ["C", 0.8377, 0.5021, 0.0123], ["C", 0.0011, 0.8341, 0.0123], ["C", 0.0007, 0.3337, 0.012], ["Si", 0.1666, 0.6666, 0.0517], ["Si", 0.3326, 0.0005, 0.0521], ["Si", 0.1664, 0.1661, 0.052], ["Si", 0.3322, 0.4985, 0.0521], ["Si", 0.4989, 0.8349, 0.0538], ["Si", 0.4994, 0.3332, 0.0523], ["Si", 0.6669, 0.665, 0.0537], ["Si", 0.8349, 0.0021, 0.054], ["Si", 0.6665, 0.1679, 0.0526], ["Si", 0.835, 0.5003, 0.052], ["Si", 0.0011, 0.8333, 0.0519], ["Si", 0.0003, 0.3339, 0.0518], ["C", 0.1667, 0.5, 0.0657], ["C", 0.3333, 0.8333, 0.0657], ["C", 0.1667, 1.0, 0.0657], ["C", 0.3333, 0.3333, 0.0657], ["C", 0.5, 0.6667, 0.0657], ["C", 0.5, 0.1667, 0.0657], ["C", 0.6667, 0.5, 0.0657], ["C", 0.8333, 0.8333, 0.0657], ["C", 0.6667, 1.0, 0.0657], ["C", 0.8333, 0.3333, 0.0657], ["C", 0.0, 0.6667, 0.0657], ["C", 0.0, 0.1667, 0.0657], ["Si", 0.1667, 0.5, 0.1053], ["Si", 0.3333, 0.8333, 0.1053], ["Si", 0.1667, 1.0, 0.1053], ["Si", 0.3333, 0.3333, 0.1053], ["Si", 0.5, 0.6667, 0.1053], ["Si", 0.5, 0.1667, 0.1053], ["Si", 0.6667, 0.5, 0.1053], ["Si", 0.8333, 0.8333, 0.1053], ["Si", 0.6667, 1.0, 0.1053], ["Si", 0.8333, 0.3333, 0.1053], ["Si", 0.0, 0.6667, 0.1053], ["Si", 0.0, 0.1667, 0.1053], ["C", 0.1667, 0.6667, 0.1185], ["C", 0.3333, 0.0, 0.1185], ["C", 0.1667, 0.1667, 0.1185], ["C", 0.3333, 0.5, 0.1185], ["C", 0.5, 0.8333, 0.1185], ["C", 0.5, 0.3333, 0.1185], ["C", 0.6667, 0.6667, 0.1185], ["C", 0.8333, 0.0, 0.1185], ["C", 0.6667, 0.1667, 0.1185], ["C", 0.8333, 0.5, 0.1185], ["C", 0.0, 0.8333, 0.1185], ["C", 0.0, 0.3333, 0.1185], ["Si", 0.1667, 0.6667, 0.1579], ["Si", 0.3333, 0.0, 0.1579], ["Si", 0.1667, 0.1667, 0.1579], ["Si", 0.3333, 0.5, 0.1579], ["Si", 0.5, 0.8333, 0.1579], ["Si", 0.5, 0.3333, 0.1579], ["Si", 0.6667, 0.6667, 0.1579], ["Si", 0.8333, 0.0, 0.1579], ["Si", 0.6667, 0.1667, 0.1579], ["Si", 0.8333, 0.5, 0.1579], ["Si", 0.0, 0.8333, 0.1579], ["Si", 0.0, 0.3333, 0.1579], ["C", 1.0, 0.5, 0.171], ["C", 0.1667, 0.8333, 0.171], ["C", 0.0, 0.0, 0.171], ["C", 0.1667, 0.3333, 0.171], ["C", 0.3333, 0.6667, 0.171], ["C", 0.3333, 0.1667, 0.171], ["C", 0.5, 0.5, 0.171], ["C", 0.6667, 0.8333, 0.171], ["C", 0.5, 1.0, 0.171], ["C", 0.6667, 0.3333, 0.171], ["C", 0.8333, 0.6667, 0.171], ["C", 0.8333, 0.1667, 0.171], ["Si", 1.0, 0.5, 0.2106], ["Si", 0.1667, 0.8333, 0.2106], ["Si", 0.0, 0.0, 0.2106], ["Si", 0.1667, 0.3333, 0.2106], ["Si", 0.3333, 0.6667, 0.2106], ["Si", 0.3333, 0.1667, 0.2106], ["Si", 0.5, 0.5, 0.2106], ["Si", 0.6667, 0.8333, 0.2106], ["Si", 0.5, 1.0, 0.2106], ["Si", 0.6667, 0.3333, 0.2106], ["Si", 0.8333, 0.6667, 0.2106], ["Si", 0.8333, 0.1667, 0.2106], ["C", 0.1667, 0.6667, 0.2238], ["C", 0.3333, 0.0, 0.2238], ["C", 0.1667, 0.1667, 0.2238], ["C", 0.3333, 0.5, 0.2238], ["C", 0.5, 0.8333, 0.2238], ["C", 0.5, 0.3333, 0.2238], ["C", 0.6667, 0.6667, 0.2238], ["C", 0.8333, 0.0, 0.2238], ["C", 0.6667, 0.1667, 0.2238], ["C", 0.8333, 0.5, 0.2238], ["C", 0.0, 0.8333, 0.2238], ["C", 0.0, 0.3333, 0.2238], ["H", 0.1667, 0.6667, 0.2461], ["H", 0.3333, 0.0, 0.2461], ["H", 0.1667, 0.1667, 0.2461], ["H", 0.3333, 0.5, 0.2461], ["H", 0.5, 0.8333, 0.2461], ["H", 0.5, 0.3333, 0.2461], ["H", 0.6667, 0.6667, 0.2461], ["H", 0.8333, 0.0, 0.2461], ["H", 0.6667, 0.1667, 0.2461], ["H", 0.8333, 0.5, 0.2461], ["H", 0.0, 0.8333, 0.2461], ["H", 0.0, 0.3333, 0.2461], ["Ta", 0.3288, 0.6092, 0.7728], ["O", 0.1689, 0.8341, 0.9638], ["Ba", 0.0375, 0.9067, 0.927], ["N", 0.6895, 0.6955, 0.9171], ["O", 0.9892, 0.4828, 0.6074], ["O", 0.4452, 0.5694, 0.8021], ["Ba", 0.7012, 0.9478, 0.7351], ["O", 0.0931, 0.0361, 0.8281], ["O", 0.8035, 0.3138, 0.8743], ["N", 0.3238, 0.789, 0.7549], ["O", 0.5969, 0.3965, 0.759], ["O", 0.2958, 0.4994, 0.6587], ["O", 0.5455, 0.1403, 0.9057], ["O", 0.2881, 0.474, 0.9133], ["O", 0.7649, 0.8678, 0.8188], ["Ba", 0.611, 0.5703, 0.6446], ["O", 0.8752, 0.4028, 0.8143], ["O", 0.7157, 0.1307, 0.6589], ["O", 0.8768, 0.4179, 0.758], ["O", 0.1312, 0.1675, 0.6734], ["Ta", 0.3114, 0.8526, 0.7176], ["O", 0.517, 0.512, 0.9653], ["O", 0.4234, 0.5314, 0.7471], ["O", 0.9587, 0.9866, 0.9663], ["O", 0.4917, 0.0311, 0.6065], ["Ta", 0.014, 0.4154, 0.7869], ["O", 0.3305, 0.0187, 0.7963], ["Ba", 0.6505, 0.8788, 0.9514], ["O", 0.8854, 0.6959, 0.8288], ["N", 0.6186, 0.1139, 0.7702], ["Ba", 0.6594, 0.484, 0.8099], ["N", 0.1918, 0.1825, 0.9075], ["Ta", 0.5601, 0.7636, 0.82], ["O", 0.5427, 0.2548, 0.7165], ["O", 0.8196, 0.6567, 0.9656], ["N", 0.5061, 0.3578, 0.9185], ["Ta", 0.4515, 0.9472, 0.786], ["Ta", 0.2988, 0.3191, 0.9334], ["Ta", 0.8117, 0.3015, 0.6312], ["O", 0.0702, 0.8442, 0.8697], ["N", 0.3378, 0.1784, 0.9628], ["Ta", 0.6487, 0.7856, 0.886], ["O", 0.833, 0.6645, 0.6096], ["O", 0.5025, 0.951, 0.7032], ["O", 0.654, 0.8238, 0.6108], ["O", 0.4188, 0.0847, 0.6669], ["O", 0.5344, 0.8022, 0.7779], ["O", 0.1544, 0.4603, 0.7543], ["Ba", 0.012, 0.5779, 0.8522], ["O", 0.9968, 0.4057, 0.6542], ["N", 0.8385, 0.1804, 0.6082], ["Ta", 0.689, 0.2791, 0.7465], ["O", 0.183, 0.8506, 0.6083], ["O", 0.2101, 0.7036, 0.6936], ["Ba", 0.8724, 0.002, 0.6428], ["N", 0.5313, 0.6643, 0.8551], ["Ta", 0.5023, 0.1863, 0.9451], ["Ba", 0.4533, 0.8582, 0.642], ["O", 0.8471, 0.9318, 0.8727], ["Ba", 0.3011, 0.1525, 0.6277], ["Ta", 0.6008, 0.1844, 0.6829], ["Ba", 0.2534, 0.6979, 0.9295], ["Ta", 0.6734, 0.5371, 0.9377], ["Ba", 0.3238, 0.3932, 0.866], ["O", 0.276, 0.2477, 0.7246], ["Ba", 0.0222, 0.6999, 0.6459], ["O", 0.38, 0.691, 0.9675], ["N", 0.2955, 0.637, 0.6091], ["Ba", 0.1243, 0.3973, 0.7015], ["O", 0.8117, 0.147, 0.9667], ["O", 0.7892, 0.4972, 0.9091], ["O", 0.5396, 0.3184, 0.8563], ["O", 0.2213, 0.9668, 0.7205], ["O", 0.1645, 0.3195, 0.606], ["N", 0.5553, 0.8687, 0.9025], ["Ta", 0.1754, 0.4689, 0.6291], ["O", 0.4984, 0.0211, 0.9655], ["Ta", 0.1028, 0.0386, 0.702], ["Ta", 0.9473, 0.8768, 0.8457], ["O", 0.9793, 0.0435, 0.7289], ["Ba", 0.9524, 0.3062, 0.9304], ["Ta", 0.6439, 0.3258, 0.8889], ["Ta", 0.4685, 0.4001, 0.7284], ["O", 0.9808, 0.8761, 0.6813], ["O", 0.6927, 0.3591, 0.6632], ["O", 0.7509, 0.2094, 0.7154], ["O", 0.0212, 0.5053, 0.9637], ["O", 0.1711, 0.3247, 0.9642], ["O", 0.6852, 0.3363, 0.6071], ["Ba", 0.3371, 0.0227, 0.8514], ["O", 0.5468, 0.5069, 0.6977], ["N", 0.1876, 0.5715, 0.8036], ["N", 0.6613, 0.3354, 0.9635], ["Ba", 0.1481, 0.1172, 0.7757], ["O", 0.0331, 0.014, 0.6069], ["Ba", 0.7937, 0.1365, 0.8346], ["N", 0.5031, 0.9157, 0.824], ["O", 0.9986, 0.2383, 0.7953], ["O", 0.4642, 0.4425, 0.6062]]}, "definitions": "The barrier for holes is the channel's valence edge less the insulator's, and that for electrons is the insulator's conduction edge less the channel's. By our own rule, the glass's valence edge passes over one filled level for every 20 anions, which in oxides usually puts it 0.2 to 0.7 eV under the highest, and with nitrogen can put it further. Its conduction edge passes over up to as many empty levels that are spread over fewer than ten atoms.", "run_times": ["r²SCAN and HSE06 on the channel's crystal (8 atoms): 8 s on 16 vCPUs (Intel Xeon).", "melt, quench and vibrations of the glass with PET-MAD, 6 runs (93 atoms): 773 to 3,819 s each on 4 vCPUs (AMD EPYC, Intel Xeon).", "r²SCAN relaxation of the glass in the DFT code, 6 runs (93 atoms): 289 to 1,192 s each on 16 vCPUs (Intel Xeon).", "levels of the glass in the DFT code, once with HSE06 and twice with dielectric-dependent PBE0, 6 runs (93 atoms): 392 to 737 s each on 16 vCPUs (Intel Xeon).", "melt and quench of the insulator on the channel with PET-MAD, 10 runs (267 atoms): 1,171 to 1,638 s each on 16 vCPUs (AMD EPYC).", "r²SCAN relaxation of the stack in the DFT code, 10 runs (363 atoms): 217 to 881 s each on 16 vCPUs (Intel Xeon)."]}